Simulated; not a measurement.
{"formula": "Mg2Si", "space_group": "Fm-3m", "property": "sound speeds, the Debye temperature, and rough estimates of the thermal conductivity", "method": {"name": "Christoffel's equation for sound, starting from the crystal as relaxed in BLYP", "program": "dft", "run_in": "BLYP", "by_quantity": ["Debye temperature, longitudinal speed of sound, transverse speed of sound: BLYP, from the elastic constants"], "in_general": "The elastic constants, from strained cells in the ground state's own method, give the speeds and the Debye temperature. Cahill's model gives the conductivity of a glass, and Slack's formula a rough one for the crystal, with no scattering calculated and the anharmonicity guessed from Poisson's ratio. In our test on 51 measured crystals, with r²SCAN's elastic constants, Slack's was typically off by a factor of 2.6, either way. The ground state's own program gives the stresses. Our own scripts fit the elastic constants to them, and apply the published formulas."}, "values": {"longitudinal_sound_speed_of_a_polycrystal_in_km/s": 7.48, "shear_sound_speed_of_a_polycrystal_in_km/s": 4.76, "Debye_mean_of_the_sound_speeds_in_km/s": 5.23, "highest_sound_speed_in_any_direction_in_km/s": 7.58, "lowest_sound_speed_in_any_direction_in_km/s": 4.68, "acoustic_impedance_of_a_polycrystal_in_MRayl": 14.5, "Debye_temperature_from_the_elastic_constants_in_K": 556, "least_lattice_thermal_conductivity_at_300_K_by_Cahill's_model_in_W/(m_K)": 1.01, "lattice_thermal_conductivity_at_300_K_by_Slack's_formula_in_W/(m_K)": 50.6}, "structure": {"cell": {"a": 6.412}, "sites": [["Mg", "8c", 0.25, 0.25, 0.25], ["Si", "4a", 0, 0, 0]], "relaxed_in": "BLYP", "starting_structure": "a measured one from the Crystallography Open Database"}, "notes_on_the_results": {"notes": ["Sound, from the elastic constants by the DFT code's BLYP: in a polycrystal 7.48 km/s lengthwise and 4.76 in shear, from a bulk modulus of 49.8 GPa, a shear modulus of 43.8 GPa and a density of 1.93 g/cm³. Its acoustic impedance is 14.5 MRayl.", "The three waves' speeds in km/s are 7.58, 4.68 and 4.68 along a. Over all directions they range from 4.68 to 7.58.", "Debye temperature: 556 K, from a mean speed of 5.23 km/s, which is over the single crystal's directions and weights the slowest waves most.", "Cahill's model gives 1.01 W/(m K) at 300 K for the conductivity that its lattice would have as a glass, which is roughly the least that it could have.", "Slack's formula gives 51 W/(m K) at 300 K, for 3 atoms in the primitive cell and a Grüneisen parameter of 1.14, which is only guessed from Poisson's ratio, 0.16. No scattering of phonons was calculated."]}, "run_times": {"this_calculation": ["BLYP relaxation in a fixed cell for the elastic constants, 2 runs (3 atoms, 16×16×16 k-mesh, 3 steps): 5 to 6 s each on 16 vCPUs (Intel Xeon)."]}}